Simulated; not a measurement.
{"formula": "La2Rh3IrGe4", "space_group": "P-4m2", "property": "plasma frequency and Fermi velocity", "method": {"name": "r²SCAN", "program": "The DFT code and BoltzTraP2 26.3.1", "known_error": "In our tests on 28 metals, its plasma frequencies missed the measured ones by 13% in the median and were mostly too high, most of all in the magnets Fe and FeSn, at 1.7 and 2.6 times the measured."}, "notes": ["BoltzTraP2 interpolated the bands from 1768 irreducible k-points. The sums over the Fermi surface are at 300 K, without spin–orbit coupling. The plasma frequency is Drude's, unscreened. All electrons are taken to have one mean free path λ, which isn't calculated. Correlations that make electrons heavier are left out."], "structure": {"cell": {"a": 4.191, "c": 10.647}, "sites": [["La", "2g", 0, 0.5, 0.2512], ["Rh", "1a", 0, 0, 0], ["Rh", "1b", 0.5, 0.5, 0], ["Rh", "1c", 0.5, 0.5, 0.5], ["Ir", "1d", 0, 0, 0.5], ["Ge", "2g", 0, 0.5, 0.6226], ["Ge", "2g", 0, 0.5, 0.879]], "relaxed_in": "r²SCAN", "starting_structure": "a calculated one from the Materials Project"}, "values": {"plasma_frequency_eV": 4.0, "rms_fermi_velocity_1e5_m_per_s": 5.36, "resistivity_times_mean_free_path_1e-16_ohm_m2": 17.8, "lowest_plasma_frequency_eV": 3.13, "highest_plasma_frequency_eV": 5.33, "resistivity_times_mean_free_path_along_best_axis_1e-16_ohm_m2": 11.0, "resistivity_times_mean_free_path_along_worst_axis_1e-16_ohm_m2": 25.8}, "ground_state": {"method": "r²SCAN", "program": "dft", "energy_above_hull_meV_per_atom": 0, "magnetic_order": "none"}, "notes_on_the_results": {"notes": ["The plasma frequency is 3.13 eV in the ab plane and 5.33 along c, with a root mean square of 4.00. On their own k-mesh, these sums have 0.40 states per eV and atom at the Fermi level.", "The resistivity times λ is 25.8 × 10⁻¹⁶ Ω m² in the ab plane and 11.0 along c, with a harmonic mean of 17.8."]}, "run_times": {"this_property": ["r²SCAN single point with band energies (10 atoms, 256 k-points, bands at 50 k-points): 23 s on 4 vCPUs (AMD EPYC).", "r²SCAN single point with band energies, 9 runs (10 atoms, 256 k-points): from 15 s (bands at 126 k-points) to 38 s (bands at 884 k-points) on 16 vCPUs (AMD EPYC), summing to 4.4 min.", "BoltzTraP2, band interpolation and Boltzmann transport, 5 runs (10 atoms, 7 bands): from 4 s (50 irreducible k-points) to 22 s (1,768 irreducible k-points) on 4 vCPUs (Intel Xeon), summing to 44 s.", "Together these used 75 vCPU-minutes."]}}